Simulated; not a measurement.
{"formula": "AgMg2GaSe4", "space_group": "I-42m", "property": "refractive index and optical absorption", "method": {"name": "r²SCAN+rVV10 by independent particles, moved to HSE06's gap, without excitons, local fields, phonons or spin–orbit coupling", "program": "dft", "known_error": "In our tests on 54 crystals with direct gaps over 1.2 eV, it missed the refractive index measured below the gap by 3% on average, while Abbe numbers were about a quarter too high, and absorption near the edge was often only half the measured."}, "notes": ["The onsets share the error of HSE06's gap. In our tests on 80 compounds of Cu or Ag, HSE06 missed the measured gap by 0.35 eV on average, and was usually too narrow.", "The remaining notes are on the crystal's structure and ground state.", "r²SCAN+rVV10 puts Cu's and Ag's filled d levels too high, so such a compound's gap is typically 0.6 to 1.1 eV too narrow, and can close."], "caution": "Some of these results are doubtful; see the notes after them.", "structure": {"cell": {"a": 5.985, "c": 11.283}, "sites": [["Ag", "2a", 0, 0, 0], ["Mg", "4d", 0, 0.5, 0.25], ["Ga", "2b", 0, 0, 0.5], ["Se", "8i", 0.2322, 0.2322, 0.3769]], "relaxed_in": "r²SCAN+rVV10", "starting_structure": "a calculated one, made by putting other elements into a structure from the Materials Project or the Crystallography Open Database and relaxing it with the learned potential PET-OMat"}, "values": {"refractive_index_at_long_wavelengths": 2.34, "electronic_permittivity": 5.46, "refractive_index_at_589_nm": 2.5, "refractive_index_at_589_nm_by_polarisation": {"across c": 2.51, "along c": 2.46}, "birefringence_at_long_wavelengths": 0.042, "birefringence_at_589_nm": 0.051, "abbe_number": null, "onset_of_direct_absorption_at_1_per_μm_eV": 2.63, "onset_above_band_gap_eV": 0.1, "onset_of_direct_absorption_at_10_per_μm_eV": 3.53, "direct_absorption_at_589_nm_per_μm": 0, "efficiency_of_an_ideal_solar_cell_0.5_μm_thick_by_direct_absorption_percent": 10.1}, "ground_state": {"method": "r²SCAN+rVV10", "program": "dft", "energy_above_hull_meV_per_atom": 17, "magnetic_order": "none"}, "notes_on_the_results": {"notes": ["Every transition is moved up by 0.53 eV, which makes the least direct gap 2.53 eV, as in HSE06. That is also its band gap.", "The transition across r²SCAN+rVV10's least direct gap, at Γ, is allowed: its Kane energy 2|p|²/m is 2.8 eV, as a mean over polarisations (0.00 across c and 8.4 along c). Another strong transition lies only 0.11 eV higher, and isn't counted.", "Some polarisation reaches 1 per μm at 2.55 eV, and at 2.66 eV all of them do, a spread of 0.10 eV. By axis, it is first reached at 2.66 eV across c and 2.55 eV along c.", "Up to 10 eV, the mean ε₂, smoothed, has peaks of 5.7 at 3.9 eV, 8.7 at 6.4 eV and 9.4 at 7.6 eV.", "The mean index rises by 0.1892 from 656 to 486 nm, for an Abbe number of 7.9, which doesn't count, since the crystal absorbs at or near those wavelengths.", "Sunlight (AM1.5G) offers 5.8 mA/cm² above the band gap of 2.53 eV, of which a film 500 nm thick on a mirror, with no reflection at its front, absorbs 4.9. With only the radiative loss of a perfect absorber with that gap, a film's efficiency would be 10.1%.", "Spin–orbit coupling, which is left out, narrows the band gap by 0.06 eV, and may move the onsets by as much."]}, "run_times": {"this_property": ["HSE06 single point with band energies (8 atoms, 75 k-points, bands at 1 k-point): 59 s on 16 vCPUs (AMD EPYC).", "r²SCAN+rVV10 single point with independent-particle optics, 2 runs (8 atoms, 75 k-points): 13 s (1 k-point for the optics, 15 empty bands) and 51 s (38 empty bands) on 4 vCPUs (AMD EPYC).", "Together these used 20 vCPU-minutes."]}}